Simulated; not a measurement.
{"formula": "Tl2TcClF5", "space_group": "I4mm", "property": "Bader charges", "method": {"name": "r²SCAN, with Bader's analysis of the density", "program": "our DFT code", "known_error": "In our tests on over 100 crystals, our DFT code's and VASP's mean charges of an element differed by 0.01 e in the median, and by about 0.3 e at most, in perchlorates, where our DFT code's match a calculation with all the electrons."}, "notes": ["A Bader charge is not an oxidation state: in a salt it's usually smaller, and in an alloy it also counts how the atoms share the space.", "Our own script averages the atoms' charges, and gives any maximum of the density on a bond between two like atoms of a non-metal or metalloid to those atoms.", "The values leave out spin–orbit coupling.", "The remaining notes are on the crystal's structure and ground state.", "With spin–orbit coupling a gap in r²SCAN is usually too narrow, so it needn't be nearer the real one than the gap without.", "r²SCAN can choose the wrong magnetic order, or give one to a crystal that really has none."], "caution": "The crystal's structure or ground state is in some doubt; see the notes after the results.", "values": {"mean_charges_e": {"Tl": 0.89, "Tc": 2.27, "Cl": -0.56, "F": -0.7}, "mean_basin_volumes_Å3": {"Tl": 29.5, "Tc": 10.4, "Cl": 26.3, "F": 15.5}}, "structure": {"cell": {"a": 6.467, "c": 8.357}, "sites": [["Tl", "4b", 0, 0.5, 0], ["Tc", "2a", 0, 0, 0.2481], ["Cl", "2a", 0, 0, 0.9665], ["F", "2a", 0, 0, 0.4794], ["F", "8c", 0.2124, 0.2124, 0.2501]], "relaxed_in": "r²SCAN", "starting_structure": "a calculated one from the Alexandria database"}, "ground_state": {"method": "r²SCAN", "program": "our DFT code", "energy_above_hull_meV_per_atom": 34, "magnetic_order": "antiferromagnetic"}, "notes_on_the_results": {"notes": ["The remaining notes are on the crystal's structure and ground state.", "Without a U, the gap in r²SCAN of a compound with moments on an open d shell can be several times too narrow."]}, "run_times": {"this_property": ["Our DFT code, r²SCAN single point with Bader charges (18 atoms, 96 k-points, spin-polarised): 73 s on 4 vCPUs (Intel Xeon)."]}}